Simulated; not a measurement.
{"material": "amorphous Sb₂₅Ge₁₁Se₆₄", "nominal_atomic_percent": {"Ge": 11.0, "Sb": 25.0, "Se": 64.0}, "how_its_cells_were_made": "A learned potential (a NEP) cooled 6 melts of about 100 atoms (starting temperature 1200 K) at 0.7 K/ps, under 0.3 GPa, and another, PET-MAD, annealed them. VASP, in r²SCAN+rVV10 without spin, then relaxed each glass's atoms and volume at 0 K. The melts were cooled under a load, which was chosen to bring six trial glasses near their measured densities. So fast a quench leaves more disorder than a real glass has, and the composition may really crystallise or unmix.", "cell": "Number 2 of 6. One cell's values scatter about the glass's.", "atoms_in_the_cell": {"Ge": 11, "Sb": 26, "Se": 66}, "structure": {"method": "A learned potential's quench, last relaxed in r²SCAN+rVV10 by our DFT code.", "cubic_cell_side_angstrom": 14.538, "positions_angstrom": {"Ge": [[2.53, 5.47, 12.52], [3.48, 2.11, 4.7], [6.05, 13.01, 2.95], [5.14, 10.61, 8.9], [12.95, 12.03, 7.0], [0.87, 3.02, 6.14], [2.8, 11.22, 2.43], [6.12, 6.45, 4.84], [9.73, 12.57, 5.62], [8.31, 10.07, 10.24], [1.53, 10.76, 8.89]], "Sb": [[11.42, 2.11, 13.4], [6.14, 6.29, 10.53], [5.82, 9.11, 2.12], [7.5, 14.35, 12.71], [0.24, 7.06, 9.0], [10.58, 6.61, 9.87], [3.96, 13.11, 6.13], [12.72, 1.88, 2.78], [13.29, 8.44, 1.06], [3.22, 13.47, 10.94], [0.75, 3.27, 0.32], [9.04, 0.51, 1.57], [4.93, 2.41, 11.46], [14.15, 12.13, 11.4], [10.73, 11.87, 2.01], [13.45, 6.67, 5.21], [10.91, 9.72, 12.48], [9.46, 7.15, 1.99], [9.04, 1.38, 5.72], [12.82, 1.15, 6.86], [10.15, 1.02, 10.15], [0.08, 10.33, 4.26], [9.35, 6.01, 6.07], [13.45, 4.94, 11.76], [5.83, 4.19, 7.44], [6.06, 5.77, 0.05]], "Se": [[6.98, 8.21, 14.5], [13.51, 4.03, 5.08], [0.78, 0.74, 1.26], [4.9, 10.24, 11.23], [3.67, 9.74, 0.81], [8.19, 4.97, 1.42], [14.13, 10.04, 7.67], [10.33, 11.28, 10.4], [6.9, 11.37, 11.68], [13.1, 0.14, 0.8], [12.86, 11.15, 13.51], [2.25, 4.26, 2.3], [10.48, 7.87, 7.62], [4.0, 2.71, 2.43], [10.54, 3.36, 11.24], [7.98, 7.93, 4.9], [12.43, 8.14, 11.04], [4.93, 0.13, 13.11], [1.25, 10.07, 11.12], [11.39, 6.9, 0.15], [7.27, 4.93, 12.43], [1.22, 13.64, 12.71], [7.9, 4.84, 8.89], [0.5, 11.44, 1.91], [10.14, 2.58, 2.68], [6.83, 12.25, 0.74], [3.22, 1.31, 9.9], [13.96, 12.8, 5.03], [10.98, 10.81, 6.53], [8.8, 11.49, 3.73], [8.61, 8.01, 11.33], [8.39, 13.76, 7.13], [10.88, 5.79, 3.85], [11.75, 9.61, 2.84], [5.14, 0.92, 5.91], [2.94, 4.15, 5.87], [1.4, 1.02, 4.92], [1.5, 13.09, 8.77], [3.77, 13.44, 2.31], [4.28, 4.56, 9.78], [5.94, 11.74, 4.93], [13.96, 2.39, 12.45], [8.14, 1.95, 14.15], [10.71, 2.62, 7.42], [0.61, 5.88, 13.9], [11.02, 14.3, 12.33], [12.4, 13.75, 8.55], [7.21, 9.68, 8.17], [5.23, 12.94, 8.44], [7.01, 0.66, 3.2], [1.27, 4.92, 10.49], [8.84, 10.96, 0.39], [12.9, 5.28, 8.89], [4.01, 7.2, 12.48], [13.01, 3.96, 1.29], [3.28, 3.35, 13.39], [0.17, 2.26, 8.28], [6.92, 4.25, 4.83], [3.3, 9.45, 7.93], [1.22, 6.82, 6.64], [10.87, 14.39, 4.62], [7.5, 0.98, 10.38], [2.71, 10.33, 4.61], [5.04, 6.63, 6.94], [4.65, 6.97, 3.06], [0.18, 7.22, 2.99]]}}, "density": {"method": "The volume that VASP's r²SCAN+rVV10 gave after the learned potential's quench.", "known_error": "It was about 4% under the measured density in 32 chalcogenide glasses and films.", "g_per_cm3": 4.96}, "thermal_conductivity": {"method": "Calculated by the harmonic theory of Allen and Feldman, in r²SCAN+rVV10 without spin, by our plane-wave PAW DFT code. That relaxed the cell's atoms again at its volume, to 0.003 eV/Å, and found its force constants by perturbation theory, at 300 eV and Γ. They were interpolated to 4×4×4 wavevectors. The long-ranged forces of the Born charges are left out in this cell, where the filled and empty levels at that k-point, which may be a defect's, lie within 0.5 eV, and the levels there are smeared by 0.05 eV. A mode's diffusivity sums its couplings to the others by the heat flux, and we gave that sum's delta function a Gaussian's standard deviation of 0.34 meV, which is four spacings of the lower half of the modes. The modes have Bose–Einstein statistics, and the structure is frozen at every temperature. Anharmonicity, the long free paths of sound waves, any electrons' heat and a film's interfaces are left out.", "known_error": "It usually reads low, and it failed its check on changes. For about 35 chalcogenide glasses and films at room temperature, it gave a median of about 0.75 of the measured value, and 0.6 to 1.15 for eight in ten. Most bulk selenides read about 0.7, as did Ge₂Sb₂Te₅, the best-measured film, while one laboratory's films and two Te-rich glasses mostly read high. It followed the changes among bulk Ge–Ga–Se glasses, but among like tellurides it did worse than assuming none. Other temperatures are unchecked, and many such glasses soften or crystallise below 600 K.", "at_300_k_w_per_m_k": 0.154, "along_x_y_and_z_at_300_k_w_per_m_k": [0.183, 0.128, 0.15], "by_temperature_w_per_m_k": {"100 K": 0.14, "150 K": 0.148, "200 K": 0.151, "250 K": 0.153, "300 K": 0.154, "400 K": 0.155, "500 K": 0.155, "600 K": 0.155}}, "run_times": ["r²SCAN+rVV10 relaxation, perturbation theory and Allen–Feldman sums in our DFT code (103 atoms): 785 s on 16 vCPUs (AMD EPYC)."]}